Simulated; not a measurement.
{"formula": "Mg2ZrTi", "space_group": "P4mm", "property": "magnetic ground state among collinear orders", "method": {"name": "r²SCAN", "program": "dft", "known_error": "On metals with no moment on V to Ni or in an f shell in our tests, it told rightly whether a magnet has a net moment or is an antiferromagnet in 4 of 7, gave moments to 7 of 18 that have no magnetic order, and made weak magnets' moments several times too large. Its competing phases and elements may have used any of our builds. Put on one zero, their energies agreed within 0.13 meV per atom in nine of ten, but about one magnetic run in fifty ended in another state."}, "notes": ["The moments are spins alone, and a site's is that within a sphere whose radius is about 0.4 of its atom's shortest bond.", "The polarisation is averaged over about 0.1 eV."], "caution": "Some of these results are doubtful; see the notes after them.", "values": {"magnetic_order": "ferromagnetic", "kind_of_order_is_decided_in_this_method": false, "net_moment_μB_per_formula_unit": 0.11, "magnetisation_T": 0.015, "site_moments_μB": {"Zr": -0.05, "Ti": 0.15}, "spin_polarisation_at_fermi_level_percent": 18, "list_of_orders": [{"order": "spins opposed in all of the Ti–Ti pairs at 9.55 Å", "energy_meV_per_magnetic_atom": -0.5}, {"order": "parallel spins", "energy_meV_per_magnetic_atom": 0}, {"order": "no moments", "energy_meV_per_magnetic_atom": 3.6}]}, "structure": {"cell": {"a": 2.989, "c": 9.547}, "sites": [["Mg", "1a", 0, 0, 0], ["Mg", "1b", 0.5, 0.5, 0.2584], ["Zr", "1a", 0, 0, 0.5293], ["Ti", "1b", 0.5, 0.5, 0.7489]], "relaxed_in": "r²SCAN", "starting_structure": "a calculated one from the Alexandria database"}, "ground_state": {"method": "r²SCAN", "program": "dft", "energy_above_hull_meV_per_atom": 36}, "notes_on_the_results": {"notes": ["By their coarse meshes of k-points, the list's energies can be several meV off.", "The magnetic order is undecided, since the lowest states are too close to rank with confidence. The values are for one of them. DFT often gives a metal weak moments that the real one lacks, so this one's may not be real.", "No state is clearly lower than this one, of those found from seven collinear starts. The list's distances and energies, per Ti, are from rougher runs with fewer k-points, on the structure relaxed from parallel spins. With the full k-points, and relaxed only where that promised a gain, the best other state lies 0.3 meV per Ti lower. That is so slight that parallel spins are shown by convention."]}}